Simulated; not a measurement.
{"formula": "NaBrF6", "space_group": "R-3", "property": "Bader charges", "method": {"name": "r²SCAN, with Bader's analysis of the density", "program": "our DFT code", "known_error": "In our tests on over 100 crystals, our DFT code's and VASP's mean charges of an element differed by 0.01 e in the median, and by about 0.3 e at most, in perchlorates, where our DFT code's match a calculation with all the electrons."}, "notes": ["A Bader charge is not an oxidation state: in a salt it's usually smaller, and in an alloy it also counts how the atoms share the space.", "Our own script averages the atoms' charges, and gives any maximum of the density on a bond between two like atoms of a non-metal or metalloid to those atoms.", "The remaining notes are on the crystal's structure and ground state.", "The gap of a halide in r²SCAN is typically 25 to 35% too narrow, by our tests."], "structure": {"cell": {"a": 5.222, "c": 14.725}, "sites": [["Na", "3a", 0, 0, 0], ["Br", "3b", 0, 0, 0.5], ["F", "18f", 0.0005, 0.293, 0.574]], "relaxed_in": "r²SCAN", "starting_structure": "a calculated one, made by putting other elements into a structure from the Materials Project or the Crystallography Open Database and relaxing it with the learned potential PET-OMat"}, "values": {"mean_charges_e": {"Na": 0.92, "Br": 2.45, "F": -0.56}, "mean_basin_volumes_Å3": {"Na": 8.4, "Br": 9.0, "F": 16.3}}, "ground_state": {"method": "r²SCAN", "program": "our DFT code", "energy_above_hull_meV_per_atom": 0, "magnetic_order": "none"}, "run_times": {"this_property": ["Our DFT code, r²SCAN single point with Bader charges (8 atoms, 7×7×7 k-mesh): 10 s on 4 vCPUs (Intel Xeon)."]}}